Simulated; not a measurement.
{"formula": "HfCuGa5", "space_group": "P4/mmm", "property": "orbital make-up of the electronic states", "method": {"name": "r²SCAN, with Löwdin's projections of the states", "program": "our DFT code", "known_error": "In our tests on 61 crystals, our DFT code and VASP agreed within 0.05 eV on a centre and 1 point on a share nine times in ten, but another choice of orbitals often changes a share by 10 to 60% of itself, and typically moves a centre by 0.1 eV, or by 0.3 for an early metal's d and 0.7 for a metal's p."}, "notes": ["Our DFT code projects the states on free atoms' orbitals, made orthogonal by Löwdin's method, and our own script averages over energy, so counts and shares are approximate.", "A shell's centre is the mean energy of the middle 80% of its filled states, over all its element's atoms, and its marks are the means around their 10% and 90% points. Its count includes its share of the bonds, so a formally empty shell has one too.", "Energies are from the Fermi level, and states are counted down to −12 eV, or −17 for Hf 5d, Ga 4s and Ga 4p. A shell may have gaps between its marks, so its centre is a mean and needn't be a level. Weight in a distant band can pull a mark far out, and the centre too.", "Densities of states are of both spins, and are converged to about 5%, except beside narrow peaks and in dips. Those at the Fermi level are averaged over about 0.1 eV, so beside a steep edge they take in its tail.", "The rest of the states lies in shells that aren't named, such as most elements' outer s, or in no orbital, as between the atoms. Most metals' empty p shells aren't projected on, so their neighbours' counts and shares take in part of that weight.", "These states are calculated without spin–orbit coupling, which would split Hf 5d."], "values": {"filled_shells": {"Hf 5d": {"electrons_per_atom": 3.3, "centre_eV": -3.28, "lower_mark_eV": -7.4, "upper_mark_eV": -0.7}, "Cu 3d": {"electrons_per_atom": 9.6, "centre_eV": -4.41, "lower_mark_eV": -5.4, "upper_mark_eV": -3.2}, "Ga 4s": {"electrons_per_atom": 1.1, "centre_eV": -6.9, "lower_mark_eV": -10.6, "upper_mark_eV": -1.7}, "Ga 4p": {"electrons_per_atom": 2.1, "centre_eV": -4.4, "lower_mark_eV": -9.2, "upper_mark_eV": -1.0}}, "states_at_the_fermi_level_per_eV_per_atom": 0.3, "mean_states_per_eV_per_atom_in_ranges_from_the_fermi_level": {"−1.5 to 0 eV": 0.3, "−0.3 to 0 eV": 0.34, "0 to 0.3 eV": 0.33, "0 to 1.5 eV": 0.43}, "shares_at_the_fermi_level_percent": {"Ga 4p": 46, "Hf 5d": 22, "Ga 4s": 21, "Cu 3d": 5, "the rest": 6}, "states_at_the_fermi_level_per_eV_per_atom_of_its_element": {"Hf 5d": 0.46, "Cu 3d": 0.11, "Ga 4s": 0.091, "Ga 4p": 0.2}}, "structure": {"cell": {"a": 4.195, "c": 6.582}, "sites": [["Hf", "1a", 0, 0, 0], ["Cu", "1b", 0, 0, 0.5], ["Ga", "1c", 0.5, 0.5, 0], ["Ga", "4i", 0, 0.5, 0.2968]], "relaxed_in": "r²SCAN", "starting_structure": "a calculated one from the Alexandria database"}, "ground_state": {"method": "r²SCAN", "program": "our DFT code", "energy_above_hull_meV_per_atom": 84, "magnetic_order": "none"}, "notes_on_the_results": {"notes": ["Within 1.5 eV of the Fermi level the density of states, per eV and atom and averaged over about 0.1 eV, is highest (0.51) at +0.80 eV. Within 1.5 eV of the Fermi level it is lowest (0.22) at −1.15 eV."]}, "run_times": {"this_property": ["Our DFT code, r²SCAN single point with density of states (7 atoms, 486 k-points, 2,560-point k-mesh for the density of states): 77 s on 4 vCPUs (Intel Xeon)."]}}